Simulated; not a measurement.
{"formula": "Sr4LaMn5O13", "space_group": "Pm", "property": "effective masses", "method": {"name": "r²SCAN+U without spin–orbit coupling or phonons, as the bare bands' conductivity masses, averaged over each edge's carriers at 300 K", "program": "The DFT code and BoltzTraP2 26.3.1", "known_error": "We have no test on magnets, whose masses depend strongly on the functional and the U."}, "notes": ["A carrier's mass is the harmonic mean over directions.", "The distance to the next band is the least at one k-point, among the states within 0.1 eV of the edge.", "The moments are held in their order, which a real crystal may have lost at 300 K. Another order, even of nearly the same energy, can halve or double a heavy mass.", "Values are capped at 50 mₑ. A heavier mass is only rough, and the interpolation's noise can make it far too light.", "These masses can depend strongly on the U, and with the same U two codes differed by a quarter in one of our tests. Real carriers in such a crystal may hop as small polarons, which are left out.", "The remaining notes are on the crystal's structure and ground state.", "In our tests on oxides, the gap in r²SCAN with a U missed measured ones by 0.5 eV on average, and was about as often too wide as too narrow.", "r²SCAN+U can choose the wrong magnetic order, or give one to a crystal that really has none."], "caution": "Some of these results are doubtful; see the notes after them.", "structure": {"cell": {"a": 8.758, "b": 3.819, "c": 8.625, "beta": 88.79}, "sites": [["Sr", "1a", 0, 0, 0], ["Sr", "1a", 0.1576, 0, 0.6026], ["Sr", "1a", 0.3724, 0, 0.2242], ["Sr", "1a", 0.7592, 0, 0.4372], ["La", "1a", 0.5974, 0, 0.8372], ["Mn", "1b", 0.0682, 0.5, 0.3152], ["Mn", "1b", 0.2863, 0.5, 0.9112], ["Mn", "1b", 0.4648, 0.5, 0.5287], ["Mn", "1b", 0.6865, 0.5, 0.127], ["Mn", "1b", 0.881, 0.5, 0.7186], ["O", "1a", 0.0406, 0, 0.3022], ["O", "1a", 0.3072, 0, 0.8876], ["O", "1a", 0.4556, 0, 0.5564], ["O", "1a", 0.7086, 0, 0.1301], ["O", "1a", 0.8713, 0, 0.72], ["O", "1b", 0.1065, 0.5, 0.7978], ["O", "1b", 0.1674, 0.5, 0.1197], ["O", "1b", 0.275, 0.5, 0.4268], ["O", "1b", 0.4855, 0.5, 1.0034], ["O", "1b", 0.5919, 0.5, 0.3225], ["O", "1b", 0.6395, 0.5, 0.6559], ["O", "1b", 0.8004, 0.5, 0.9311], ["O", "1b", 0.9469, 0.5, 0.5057]], "relaxed_in": "r²SCAN+U (U = 1.7 eV on Mn)", "starting_structure": "a calculated one from the Materials Project"}, "values": {"electron_mass_mₑ": 1.4, "electron_masses_by_direction_mₑ": {"along b": 0.5, "at 19° from [10−1]": 9.2, "at 18° from [101]": "over 50"}, "electron_density_of_states_mass_mₑ": 4.8, "effective_density_of_conduction_states_at_300_K_per_cm3": 2.6e+20, "distance_to_the_next_conduction_band_of_its_spin_eV": 0.22, "hole_mass_mₑ": 2.7, "hole_masses_by_direction_mₑ": {"along [101]": 1.1, "along b": 5.6, "at 2° from [10−1]": "over 50"}, "hole_density_of_states_mass_mₑ": 6.0, "effective_density_of_valence_states_at_300_K_per_cm3": 3.7e+20, "distance_to_the_next_valence_band_of_its_spin_eV": 0.52}, "ground_state": {"method": "r²SCAN+U", "program": "dft", "energy_above_hull_meV_per_atom": 2, "magnetic_order": "antiferromagnetic"}, "notes_on_the_results": {"notes": ["Electrons: 0.50 mₑ along b, 9.19 at 19° from [10−1] and 350 at 18° from [101], with a harmonic mean of 1.42. Their density-of-states mass, with all bands and valleys, is 4.78 mₑ. At the edge's own wavevector, the next band of its spin lies 0.27 eV higher. Among the states within 0.1 eV of the edge, that vertical distance falls to about 0.22 eV.", "Holes: 1.10 mₑ along [101], 5.58 along b and 71 at 2° from [10−1], with a harmonic mean of 2.72. Their density-of-states mass, with all bands and valleys, is 5.99 mₑ. At the edge's own wavevector, the next band of its spin lies 0.74 eV lower. Among the states within 0.1 eV of the edge, that vertical distance falls to about 0.52 eV.", "The gap of these bands, 1.28 eV, is well under HSE06's, 2.63, but HSE06 can overstate the gaps of such compounds, so either may be the nearer.", "The magnetic cell is twice as large as the crystal's primitive cell. That folds the bands, so the next band can be the same one, brought from another wavevector."]}, "run_times": {"this_property": ["r²SCAN+U single point with band energies, 8 runs (46 atoms, 96 k-points, spin-polarised): from 51 s (bands at 1 k-point) to 6.3 min (bands at 253 k-points) on 16 vCPUs (AMD EPYC), summing to 34 min.", "BoltzTraP2, band interpolation and Boltzmann transport (46 atoms, 10 bands, 464 irreducible k-points): 5 s on 4 vCPUs (AMD EPYC).", "Together these used 9.1 vCPU-hours."]}}